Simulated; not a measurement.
{"formula": "C8H4N16O2", "space_group": "P2_1/c", "property": "Bader charges", "method": {"name": "r²SCAN+rVV10, with Bader's analysis of the density", "program": "our DFT code", "known_error": "In our tests on over 100 crystals, our DFT code's and VASP's mean charges of an element differed by 0.01 e in the median, and by about 0.3 e at most, in perchlorates, where our DFT code's match a calculation with all the electrons."}, "notes": ["Sites are numbered by element in the order of the structure's list, and are given only where an element's atoms differ by 0.05 e or more.", "A Bader charge is not an oxidation state: in a salt it's usually smaller, and in an alloy it also counts how the atoms share the space.", "Our own script averages the atoms' charges, and gives any maximum of the density on a bond between two like atoms of a non-metal or metalloid to those atoms."], "caution": "The crystal's structure or ground state is in some doubt; see the notes after the results.", "structure": {"cell": {"a": 8.643, "b": 6.685, "c": 11.298, "beta": 91.01}, "sites": [["C", "4e", 0.0094, 0.2209, 0.406], ["C", "4e", 0.1793, 0.7134, 0.2692], ["C", "4e", 0.4331, 0.6865, 0.3649], ["C", "4e", 0.4447, 0.2196, 0.5667], ["H", "4e", 0.0857, 0.2344, 0.4826], ["H", "4e", 0.2407, 0.6716, 0.9293], ["O", "4e", 0.3546, 0.0274, 0.1544], ["N", "4e", 0.0639, 0.2267, 0.8006], ["N", "4e", 0.0326, 0.7294, 0.7902], ["N", "4e", 0.1307, 0.643, 0.0777], ["N", "4e", 0.228, 0.6333, 0.1675], ["N", "4e", 0.2816, 0.7549, 0.8599], ["N", "4e", 0.3176, 0.1767, 0.0799], ["N", "4e", 0.4368, 0.0474, 0.5], ["N", "4e", 0.4901, 0.5306, 0.3108]], "relaxed_in": "r²SCAN+rVV10", "starting_structure": "a measured one from the Crystallography Open Database"}, "values": {"mean_charges_e": {"C": 1.22, "H": 0.35, "O": -0.35, "N": -0.66}, "charges_of_unlike_sites_e": {"C1": 1.07, "C2": 1.58, "C3": 1.16, "C4": 1.09, "H1": 0.17, "H2": 0.53, "N1": -0.61, "N2": -0.58, "N3": -0.65, "N4": -0.56, "N5": -1.35, "N6": -0.47, "N7": -0.48, "N8": -0.54}, "mean_basin_volumes_Å3": {"C": 6.7, "H": 3.7, "O": 12.4, "N": 14.2}}, "ground_state": {"method": "r²SCAN+rVV10", "program": "our DFT code", "energy_above_hull_meV_per_atom": 601, "magnetic_order": "none"}, "notes_on_the_results": {"notes": ["The remaining notes are on the crystal's structure and ground state.", "The crystal's relaxation moved far from the starting structure.", "Its volume ends 8% smaller than in the measured structure from which it began. The calculation leaves out thermal and zero-point expansion.", "In our tests on crystals of molecules, so narrow a gap in r²SCAN+rVV10 was typically 25 to 40% narrower than HSE06's, which may itself be too narrow."]}, "run_times": {"this_property": ["Our DFT code, r²SCAN+rVV10 single point with Bader charges (60 atoms, 72 k-points): 50 s on 16 vCPUs (Intel Xeon)."]}}